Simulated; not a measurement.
{"material": "amorphous La₂Si₂O₇", "defect": "Nb in place of La", "method": "These results are calculated by density functional theory, in the hybrid HSE06 unless a key names another functional. The film is modelled by 6 periodic cells, with no surface, which were chosen from 8 for a low energy, a wide gap and few dangling bonds. First the learned potential PET-MAD-S 1.6 quenched them from the melt at about 70 K/ps, with springs to keep hot anions from pairing. r²SCAN then aged each by keeping whichever of over 100 local disturbances lowered it, and r²SCAN+rVV10 relaxed it to zero stress. Plain r²SCAN then relaxed its atoms once more. Each site is a random La atom of a cell. The film only relaxes about the defect, and isn't melted or annealed with it, so an impurity that was there during growth may be bonded otherwise. Our plane-wave PAW DFT code relaxed each charge at fixed volume and spin, first in r²SCAN (500 eV) from distorted starts and from the neighbouring charges' structures, and then in HSE06 (450 eV) from the best of those, at Γ. Spin–orbit coupling and zero-point motion are left out. Charged cells have Kumagai and Oba's correction, and vertical levels that of Gake et al., both in our own code, with the film's dielectric constants from perturbation theory in r²SCAN, at Γ in one to three of its cells.", "known_error": "In our tests, mostly on vacancies, H and main-group guests in oxides and nitrides, a site's thermodynamic level in HSE06 moved by 0.05 eV in VASP at the same structures (root mean square), by 0.2 in a cell four times as large, and by 0.2 with 60% more starts, which moved a mean of six sites by 0.1. Most hardly moved, and a few by 1 eV or more. Those starts moved HSE06's vertical levels by 0.4 eV, and formation energies in both HSE06 and r²SCAN by 0.2, apart from two sites in Si₃N₄. Where we compared them, HSE06's gaps of such cells lay from about 1.5 eV under measured ones (SiO₂ and AlN) to about 1 over (Nb₂O₅), so whether a level near an edge is in a real film's gap isn't settled.", "check_against_measurements": "In HSE06, eleven vertical levels in amorphous oxides were 0.9 eV from measured absorption, photoemission and detrapping energies (root mean square), which misses our bar of 0.6, though an absorption also has the attraction that these leave out. The error in a change was 1.2 eV, against 2.1 for predicting none. HSE06's thermodynamic levels in two silicate glasses failed against redox potentials in melts: under 80% of pairs were in order, and changes were worse than predicting none. A melt compensates each charge and these cells don't, and the errors follow the defect's charge, by about 1 eV for each unit.", "definitions": "A level is the Fermi level at which two relaxed charges are equal in energy, whatever barrier lies between them. A vertical level keeps the atoms of its first charge, and has no attraction between electron and hole. Each method's edges are its own highest filled and lowest empty levels of the same cell with nothing added. They can be tail states, and they and the film's own traps can lie on the miscoordinated atoms that a fast quench leaves. U is the level at which a charge gains an electron less that at which it loses one. It is given only at sites where every carrier is on or beside the defect, and the spin on the Nb changes in both steps with no bond between anions made or broken, so its mean needn't be the difference of the mean levels. A carrier counts as spread if under about half of it lies in a sphere of 15 atoms' volume. So small a cell can't hold a shallow, hydrogen-like state. A state with no unpaired electron is spin-restricted. Each method has its own state of each charge, which is the lowest that it found, except that one with a spread carrier has to be 0.7 eV lower to count, and one with a carrier trapped elsewhere 0.5 eV. Charges that weren't tried can be lower, as the film itself can trap further carriers. A bond is any contact within 0.45 Å of the covalent radii's sum that no third atom bridges at over 80°. Formation energies have the Fermi level at the method's own valence edge, and exchange atoms with bcc Nb and double hcp La. They leave out what the glass itself gained, where undoing the defect shows a gain. If the Nb held all the change, its formal valence would be the charge plus 3. An atom's spin or share is that in its Voronoi cell.", "charges_tried": ["+2", "+1", "0", "−1"], "site": "3 of 6", "place_angstrom": [3.41, 3.12, 1.04], "bonds_of_the_La_that_was_there_in_r2scan": "O at 2.38, O at 2.42, O at 2.42, O at 2.52, O at 2.56, O at 2.58, O at 2.61 Å", "the_host_cells_atoms_by_number_of_bonds_in_r2scan": {"La": {"6": 5, "7": 5, "8": 8, "9": 2}, "O": {"2": 6, "3": 41, "4": 23}, "Si": {"4": 20}}, "structure_before_relaxing_made_from_the_r2scan_host": {"lattice_angstrom": [[11.81, 0.289, 0.08], [0.31, 12.136, 0.123], [0.08, 0.119, 11.095]], "positions_angstrom": {"La1": [2.9, 0.61, 9.01], "La2": [9.07, 11.28, 7.89], "La3": [2.31, 6.81, 6.13], "La4": [4.66, 9.2, 4.37], "La5": [11.25, 7.56, 8.66], "La6": [0.6, 5.82, 1.47], "La7": [6.81, 10.69, 10.8], "La8": [9.57, 10.45, 2.65], "La9": [7.9, 5.48, 3.85], "La10": [0.97, 10.53, 6.26], "La11": [8.56, 6.99, 11.6], "La12": [9.14, 1.71, 4.58], "La13": [5.06, 5.18, 8.79], "La14": [9.19, 1.2, 11.03], "La15": [0.87, 11.96, 1.95], "La16": [0.75, 3.51, 7.18], "La17": [2.43, 9.13, 9.3], "La18": [5.68, 0.38, 2.59], "La19": [8.43, 3.97, 7.58], "O20": [3.61, 7.03, 4.22], "O21": [7.1, 0.71, 9.63], "O22": [8.94, 7.86, 9.38], "O23": [3.94, 8.6, 0.26], "O24": [1.64, 11.87, 4.22], "O25": [6.65, 7.6, 4.76], "O26": [5.0, 1.09, 6.69], "O27": [6.82, 0.6, 4.6], "O28": [8.92, 9.14, 4.76], "O29": [3.34, 6.92, 8.65], "O30": [2.51, 10.79, 0.04], "O31": [4.67, 9.29, 6.69], "O32": [6.91, 8.97, 8.21], "O33": [2.03, 9.01, 4.79], "O34": [6.86, 9.89, 3.4], "O35": [3.17, 5.23, 2.19], "O36": [11.98, 10.16, 3.12], "O37": [2.94, 4.69, 10.07], "O38": [4.77, 1.83, 10.42], "O39": [10.56, 5.8, 10.9], "O40": [9.24, 3.58, 9.91], "O41": [4.37, 11.6, 4.32], "O42": [10.91, 11.25, 0.69], "O43": [5.34, 5.19, 3.84], "O44": [10.7, 5.78, 3.21], "O45": [1.29, 7.5, 2.7], "O46": [10.44, 9.49, 6.88], "O47": [10.03, 0.85, 8.82], "O48": [5.5, 2.84, 2.14], "O49": [9.65, 4.89, 5.37], "O50": [5.05, 7.22, 2.17], "O51": [1.03, 3.55, 1.19], "O52": [6.73, 11.1, 6.85], "O53": [10.39, 2.67, 6.82], "O54": [5.1, 10.7, 8.98], "O55": [7.32, 4.92, 1.54], "O56": [7.09, 2.51, 0.25], "O57": [8.72, 7.52, 6.82], "O58": [2.34, 10.97, 8.01], "O59": [1.3, 5.56, 8.09], "O60": [6.45, 3.23, 8.85], "O61": [10.83, 12.27, 6.54], "O62": [1.3, 6.91, 10.31], "O63": [0.58, 4.98, 5.29], "O64": [9.18, 10.7, 10.1], "O65": [11.88, 3.7, 9.9], "O66": [11.14, 1.9, 0.81], "O67": [4.91, 10.83, 1.3], "O68": [2.7, 1.45, 5.34], "O69": [0.65, 1.19, 7.76], "O70": [4.4, 5.44, 6.44], "O71": [7.17, 6.17, 8.38], "O72": [11.66, 9.65, 9.78], "O73": [9.96, 8.83, 0.77], "O74": [7.87, 11.76, 1.43], "O75": [10.86, 7.32, 5.41], "O76": [6.65, 8.42, 11.42], "O77": [1.23, 8.38, 7.42], "O78": [2.95, 1.18, 2.58], "O79": [3.14, 2.72, 7.54], "O80": [4.57, 3.16, 5.2], "O81": [2.78, 9.71, 2.43], "O82": [7.78, 1.22, 6.79], "O83": [5.24, 6.3, 10.8], "O84": [10.06, 0.36, 3.17], "O85": [8.05, 2.83, 2.81], "O86": [6.83, 4.41, 5.77], "O87": [8.32, 7.65, 2.77], "O88": [1.84, 1.67, 10.84], "O89": [10.46, 5.19, 8.32], "Si90": [5.71, 10.0, 7.66], "Si91": [2.77, 0.45, 4.03], "Si92": [7.58, 8.55, 3.9], "Si93": [3.86, 2.16, 6.22], "Si94": [6.98, 3.34, 1.68], "Si95": [10.54, 10.11, 10.84], "Si96": [2.23, 5.96, 9.38], "Si97": [3.55, 10.04, 1.01], "Si98": [6.31, 2.08, 9.98], "Si99": [10.89, 1.29, 7.54], "Si100": [7.85, 7.6, 8.21], "Si101": [5.18, 7.51, 0.56], "Si102": [0.5, 2.51, 0.08], "Si103": [10.47, 4.58, 9.84], "Si104": [1.49, 8.96, 3.25], "Si105": [4.2, 6.11, 3.05], "Si106": [10.94, 5.74, 4.8], "Si107": [9.76, 8.39, 5.94], "Si108": [5.27, 4.61, 5.38], "Si109": [6.45, 0.54, 6.17], "Nb110": [3.41, 3.12, 1.04]}}, "gap_in_hse06_ev": 5.94, "gap_in_r2scan_ev": 4.68, "levels": [{"charges": "+2/+1", "above_valence_edge_in_hse06_ev": 3.2, "below_conduction_edge_in_hse06_ev": 2.74, "above_valence_edge_in_r2scan_ev": 2.61}, {"charges": "+1/0", "above_valence_edge_in_hse06_ev": 4.26, "below_conduction_edge_in_hse06_ev": 1.68, "above_valence_edge_in_r2scan_ev": 3.4}, {"charges": "0/−1", "above_valence_edge_in_hse06_ev": 4.91, "below_conduction_edge_in_hse06_ev": 1.02, "above_valence_edge_in_r2scan_ev": 4.07}], "vertical_levels": [{"from_charge": "+2", "to_charge": "+1", "above_valence_edge_in_hse06_ev": 4.51, "below_conduction_edge_in_hse06_ev": 1.43}, {"from_charge": "+1", "to_charge": "+2", "above_valence_edge_in_hse06_ev": 1.91, "below_conduction_edge_in_hse06_ev": 4.03}, {"from_charge": "+1", "to_charge": "0", "above_valence_edge_in_hse06_ev": 5.53, "below_conduction_edge_in_hse06_ev": 0.41}, {"from_charge": "0", "to_charge": "+1", "above_valence_edge_in_hse06_ev": 2.6, "below_conduction_edge_in_hse06_ev": 3.34}, {"from_charge": "−1", "to_charge": "0", "above_valence_edge_in_hse06_ev": 3.48, "below_conduction_edge_in_hse06_ev": 2.46}], "u_by_charge_in_hse06_ev": {"+1": 1.06, "0": 0.65}, "states_in_hse06": [{"charge": "+2", "unpaired_electrons": 0, "lowest_of_the_charges_tried_at_fermi_levels": "below 3.20 eV", "formation_energy_in_r2scan_ev": -0.51, "correction_included_in_hse06_ev": 0.35, "bonds_of_the_added_Nb": "O at 1.88, O at 1.89, O at 1.91, O at 1.96, O at 1.98 Å", "unpaired_electrons_tried_in_either_method": [0], "starts": {"HSE06": 2, "r²SCAN": 10}, "largest_force_ev_per_angstrom": 0.035, "relaxed_positions_of_atoms_that_moved_over_0.15_angstrom": {"La1": [2.68, 0.71, 9.02], "La2": [9.24, 11.05, 7.82], "La4": [4.58, 9.23, 4.23], "La6": [0.86, 5.77, 1.09], "La7": [6.57, 10.85, 10.77], "La9": [7.99, 5.61, 4.06], "La11": [8.45, 7.06, 11.52], "La13": [5.0, 5.3, 9.0], "La14": [9.22, 1.41, 11.34], "La15": [0.79, 11.81, 1.84], "La16": [0.57, 3.63, 7.16], "La17": [2.75, 9.27, 9.08], "La18": [5.93, 0.28, 2.76], "La19": [8.3, 3.62, 7.92], "O21": [5.3, 0.85, 10.12], "O22": [8.83, 7.8, 9.19], "O24": [1.7, 12.02, 4.0], "O25": [6.55, 7.67, 4.67], "O27": [6.94, 0.55, 4.83], "O29": [3.4, 7.02, 8.52], "O31": [4.54, 9.3, 6.51], "O32": [6.77, 8.51, 7.77], "O33": [1.96, 8.87, 4.64], "O35": [3.52, 4.92, 2.37], "O36": [11.93, 10.01, 2.97], "O37": [2.81, 5.23, 10.34], "O38": [4.36, 3.07, 11.09], "O39": [10.58, 6.05, 10.83], "O40": [9.26, 3.68, 10.28], "O42": [10.75, 11.34, 0.56], "O43": [5.53, 5.16, 4.03], "O44": [11.31, 5.55, 2.88], "O45": [1.47, 7.44, 2.36], "O46": [10.53, 9.2, 6.67], "O47": [9.83, 1.02, 8.96], "O48": [5.4, 2.96, 2.35], "O49": [9.93, 4.57, 4.86], "O51": [1.64, 3.36, 1.31], "O52": [6.73, 10.95, 6.96], "O54": [5.1, 10.18, 8.94], "O55": [7.42, 4.84, 1.81], "O56": [6.84, 2.47, 0.38], "O57": [8.79, 7.21, 6.63], "O58": [2.28, 11.13, 7.89], "O60": [6.16, 3.21, 9.09], "O61": [10.97, 12.22, 6.77], "O62": [1.26, 7.36, 10.08], "O63": [0.67, 5.13, 5.31], "O64": [8.8, 10.95, 10.05], "O65": [11.96, 3.91, 10.38], "O66": [11.2, 2.08, 1.21], "O69": [0.51, 1.43, 8.04], "O70": [4.6, 5.41, 6.6], "O71": [7.27, 5.85, 8.3], "O72": [11.04, 9.96, 9.35], "O73": [9.75, 8.96, 0.56], "O75": [10.58, 7.15, 4.83], "O76": [6.7, 8.7, 11.68], "O78": [3.19, 1.56, 2.72], "O80": [4.65, 3.14, 5.34], "O82": [7.68, 1.07, 7.18], "O83": [5.75, 6.54, 10.77], "O85": [7.95, 2.41, 2.71], "O86": [7.02, 4.25, 5.87], "O88": [1.61, 1.36, 10.95], "O89": [10.5, 4.97, 8.42], "Si90": [5.71, 9.72, 7.52], "Si94": [6.94, 3.31, 1.83], "Si95": [10.19, 10.3, 10.66], "Si96": [2.18, 6.26, 9.32], "Si98": [5.7, 2.36, 10.37], "Si99": [10.81, 1.33, 7.73], "Si100": [7.85, 7.32, 8.0], "Si101": [5.32, 7.64, 0.63], "Si102": [0.62, 2.46, 0.34], "Si103": [10.52, 4.65, 10.02], "Si104": [1.46, 8.84, 3.08], "Si105": [4.44, 6.03, 3.18], "Si106": [11.15, 5.6, 4.46], "Si107": [9.74, 8.19, 5.72], "Si108": [5.44, 4.53, 5.57], "Si109": [6.45, 0.43, 6.37], "Nb110": [3.56, 3.14, 1.72]}}, {"charge": "+1", "unpaired_electrons": 1, "carriers": "on or beside the defect", "lowest_of_the_charges_tried_at_fermi_levels": "above 3.20 eV and below 4.26 eV", "formation_energy_in_r2scan_ev": 2.11, "correction_included_in_hse06_ev": 0.04, "bonds_of_the_added_Nb": "O at 1.95, O at 1.97, O at 1.98, O at 2.06, O at 2.08 Å", "atoms_with_most_spin": [{"atom": "Nb110", "spin": 0.79}], "other_minima": [{"uncorrected_energy_over_this_in_hse06_ev": 0.12, "unpaired_electrons": 1}, {"uncorrected_energy_over_this_in_hse06_ev": 0.32, "unpaired_electrons": 1}], "unpaired_electrons_tried_in_either_method": [1], "starts": {"HSE06": 4, "r²SCAN": 12}, "largest_force_ev_per_angstrom": 0.018, "relaxed_positions_of_atoms_that_moved_over_0.15_angstrom": {"La1": [2.69, 0.72, 9.05], "La2": [9.24, 11.08, 7.82], "La4": [4.59, 9.22, 4.2], "La5": [11.2, 7.71, 8.65], "La6": [0.89, 5.76, 1.13], "La7": [6.57, 10.85, 10.79], "La9": [7.94, 5.57, 4.0], "La13": [4.94, 5.21, 9.03], "La14": [9.21, 1.43, 11.28], "La15": [0.75, 11.86, 1.9], "La16": [0.58, 3.64, 7.18], "La17": [2.79, 9.27, 9.06], "La18": [5.83, 0.36, 2.72], "La19": [8.3, 3.7, 7.87], "O21": [5.33, 0.87, 10.18], "O22": [8.82, 7.77, 9.22], "O24": [1.67, 12.01, 4.05], "O27": [6.9, 0.57, 4.76], "O29": [3.39, 7.0, 8.51], "O30": [2.58, 10.74, -0.12], "O31": [4.57, 9.31, 6.49], "O32": [6.83, 8.57, 7.77], "O33": [1.96, 8.9, 4.63], "O35": [3.45, 5.0, 2.28], "O36": [11.9, 10.04, 3.0], "O37": [2.74, 5.2, 10.3], "O38": [4.46, 3.21, 10.99], "O39": [10.59, 6.04, 10.83], "O40": [9.25, 3.71, 10.22], "O42": [10.73, 11.35, 0.58], "O43": [5.48, 5.16, 4.0], "O44": [11.24, 5.6, 2.89], "O45": [1.43, 7.48, 2.37], "O46": [10.51, 9.24, 6.7], "O47": [9.84, 1.01, 8.93], "O48": [5.47, 2.87, 2.34], "O49": [9.89, 4.62, 4.89], "O51": [1.51, 3.39, 1.31], "O54": [5.13, 10.22, 8.91], "O55": [7.38, 4.86, 1.76], "O56": [6.92, 2.49, 0.34], "O57": [8.81, 7.22, 6.66], "O58": [2.31, 11.14, 7.89], "O60": [6.24, 3.17, 9.03], "O61": [10.97, 12.23, 6.75], "O62": [1.26, 7.38, 10.08], "O64": [8.79, 10.99, 10.06], "O65": [11.94, 3.86, 10.28], "O66": [11.15, 2.08, 1.15], "O67": [4.82, 10.85, 1.44], "O69": [0.52, 1.42, 8.02], "O70": [4.55, 5.4, 6.58], "O71": [7.22, 5.88, 8.28], "O72": [11.02, 9.97, 9.36], "O73": [9.7, 8.99, 0.57], "O75": [10.66, 7.19, 4.9], "O76": [6.69, 8.67, 11.64], "O77": [1.33, 8.49, 7.35], "O78": [3.13, 1.53, 2.73], "O81": [2.65, 9.79, 2.35], "O82": [7.73, 1.09, 7.07], "O83": [5.66, 6.53, 10.75], "O85": [8.04, 2.51, 2.7], "O86": [6.98, 4.27, 5.84], "O88": [1.6, 1.37, 10.95], "O89": [10.49, 5.02, 8.39], "Si90": [5.74, 9.75, 7.49], "Si95": [10.17, 10.32, 10.68], "Si96": [2.16, 6.27, 9.3], "Si98": [5.75, 2.4, 10.35], "Si99": [10.82, 1.34, 7.7], "Si100": [7.85, 7.33, 8.01], "Si101": [5.3, 7.63, 0.62], "Si102": [0.59, 2.48, 0.31], "Si103": [10.52, 4.66, 9.98], "Si104": [1.43, 8.87, 3.09], "Si105": [4.38, 6.03, 3.13], "Si106": [11.13, 5.62, 4.48], "Si107": [9.75, 8.2, 5.75], "Si108": [5.4, 4.54, 5.54], "Si109": [6.46, 0.45, 6.31], "Nb110": [3.52, 3.12, 1.66]}}, {"charge": "0", "unpaired_electrons": 2, "carriers": "on or beside the defect", "lowest_of_the_charges_tried_at_fermi_levels": "above 4.26 eV and below 4.91 eV", "formation_energy_in_r2scan_ev": 5.5, "bonds_of_the_added_Nb": "O at 2.07, O at 2.12, O at 2.17, O at 2.19, O at 2.26, O at 2.63 Å", "atoms_with_most_spin": [{"atom": "Nb110", "spin": 1.63}], "unpaired_electrons_tried_in_either_method": [0, 2], "starts": {"HSE06": 3, "r²SCAN": 18}, "largest_force_ev_per_angstrom": 0.029, "relaxed_positions_of_atoms_that_moved_over_0.15_angstrom": {"La3": [2.47, 6.86, 6.23], "La6": [0.41, 5.87, 1.44], "La7": [6.66, 10.95, 10.73], "La8": [9.35, 10.49, 2.6], "La11": [8.31, 7.06, 11.47], "La13": [5.07, 5.24, 8.95], "La15": [0.7, 11.88, 2.05], "La17": [2.3, 9.19, 9.36], "La18": [5.58, 0.57, 2.51], "O21": [7.41, 0.79, 9.49], "O24": [1.65, 12.02, 4.16], "O28": [8.95, 9.0, 4.64], "O31": [4.62, 9.31, 6.51], "O32": [6.77, 8.78, 8.06], "O35": [3.24, 5.09, 2.21], "O36": [11.88, 10.15, 3.24], "O37": [3.02, 4.86, 10.27], "O38": [5.02, 1.2, 10.32], "O39": [10.41, 5.81, 10.96], "O41": [4.33, 11.69, 4.2], "O48": [5.24, 2.98, 1.84], "O51": [1.07, 3.63, 1.34], "O65": [11.96, 3.85, 10.03], "O66": [11.36, 1.85, 0.71], "O70": [4.53, 5.49, 6.53], "O76": [6.6, 8.76, 11.6], "O78": [3.06, 1.49, 2.65], "O81": [2.63, 9.8, 2.4], "O82": [7.81, 1.11, 6.67], "O83": [5.59, 6.62, 10.72], "O85": [7.71, 2.82, 2.83], "O87": [8.22, 7.48, 2.7], "O88": [2.19, 2.06, 10.91], "Si91": [2.78, 0.61, 4.0], "Si94": [6.81, 3.38, 1.58], "Si101": [5.2, 7.72, 0.59], "Si102": [0.67, 2.61, 0.14], "Nb110": [3.2, 3.22, 1.31]}}, {"charge": "−1", "unpaired_electrons": 3, "carriers": "on or beside the defect", "lowest_of_the_charges_tried_at_fermi_levels": "above 4.91 eV", "formation_energy_in_r2scan_ev": 9.57, "correction_included_in_hse06_ev": 0.13, "bonds_of_the_added_Nb": "O at 2.17, O at 2.18, O at 2.18, O at 2.18, O at 2.50 Å", "atoms_with_most_spin": [{"atom": "Nb110", "spin": 2.24}, {"atom": "O37", "spin": 0.12, "from_the_added_atom_angstrom": 2.2, "bonds": "Si at 1.60, Nb at 2.18, La at 2.45 Å"}, {"atom": "La13", "spin": 0.1, "from_the_added_atom_angstrom": 3.6, "bonds": "O at 2.28, O at 2.39, O at 2.41, O at 2.45, O at 2.54, O at 2.54 Å"}, {"atom": "O48", "spin": 0.1, "from_the_added_atom_angstrom": 2.2, "bonds": "Si at 1.63, Nb at 2.18, La at 2.47 Å"}], "other_minima": [{"uncorrected_energy_over_this_in_hse06_ev": 0.51, "unpaired_electrons": 1}], "unpaired_electrons_tried_in_either_method": [1, 3], "starts": {"HSE06": 3, "r²SCAN": 24}, "largest_force_ev_per_angstrom": 0.021, "relaxed_positions_of_atoms_that_moved_over_0.15_angstrom": {"La1": [3.08, 0.59, 9.01], "La3": [2.72, 7.09, 6.38], "La4": [4.79, 9.26, 4.22], "La7": [6.73, 10.96, 10.79], "La8": [9.41, 10.59, 2.65], "La9": [7.9, 5.35, 3.76], "La11": [8.4, 7.06, 11.49], "La12": [8.96, 1.75, 4.58], "La13": [5.1, 5.18, 9.06], "La14": [9.34, 1.24, 10.99], "La15": [0.82, 11.97, 2.14], "La17": [2.24, 9.21, 9.54], "La18": [5.42, 0.67, 2.44], "O21": [7.48, 0.79, 9.48], "O24": [1.63, 11.81, 4.41], "O27": [6.69, 0.56, 4.44], "O28": [9.06, 8.95, 4.63], "O29": [3.39, 7.04, 8.82], "O30": [2.49, 10.89, 0.17], "O31": [4.58, 9.14, 6.59], "O32": [6.83, 8.78, 8.04], "O34": [7.03, 9.78, 3.35], "O37": [2.94, 4.82, 10.15], "O38": [5.13, 1.1, 10.37], "O47": [10.17, 0.73, 8.82], "O48": [5.25, 3.05, 1.83], "O51": [1.22, 3.65, 1.12], "O52": [6.64, 10.92, 6.66], "O54": [5.14, 10.61, 8.86], "O58": [2.33, 10.95, 8.17], "O59": [1.44, 5.62, 8.03], "O63": [0.5, 4.68, 5.29], "O66": [11.46, 1.86, 0.68], "O67": [4.89, 10.83, 1.49], "O69": [0.66, 1.17, 7.6], "O70": [4.57, 5.46, 6.59], "O73": [9.82, 8.87, 0.86], "O74": [7.79, 11.91, 1.43], "O75": [10.9, 7.14, 5.49], "O76": [6.65, 8.73, 11.56], "O77": [1.25, 8.43, 7.56], "O78": [2.8, 1.0, 2.6], "O82": [7.74, 0.99, 6.63], "O83": [5.53, 6.59, 10.79], "O84": [10.0, 0.51, 3.14], "O85": [7.71, 2.89, 2.84], "O87": [8.28, 7.43, 2.71], "O88": [2.21, 1.99, 10.63], "Si90": [5.66, 9.84, 7.55], "Si92": [7.66, 8.4, 3.84], "Si94": [6.82, 3.41, 1.55], "Si97": [3.5, 10.12, 1.14], "Si98": [6.44, 1.95, 9.94], "Si101": [5.24, 7.72, 0.63], "Si102": [0.76, 2.57, 0.01], "Si106": [10.92, 5.57, 4.83], "Si109": [6.37, 0.36, 6.0], "Nb110": [3.38, 3.58, 0.85]}}]}